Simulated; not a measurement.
{"formula": "MnFeAs", "space_group": "P4/nmm", "property": "surface energy and work function", "of": {"face": "(1 1 0)", "termination": "half a plane of Fe, with MnAs at 1.31 Å beneath it as cut"}, "method": {"name": "r²SCAN on a slab", "program": "dft", "known_error": "In our r²SCAN tests on four faces of Fe and Ni, work functions were 0.25 to 1.0 eV too low, and Fe's mean surface energy matched measurement; other magnets' are untested."}, "notes": ["The slab was started in the crystal's magnetic order, and no other was tried at the face.", "The surface stress is rough: in our test on one face of a metal, it went from 0.8 to 1.9 N/m with the mesh and the thickness.", "The moments are sizes, for each element's outermost atoms, however deep those lie. Each is within a sphere whose radius is about 0.4 of its atom's shortest bond, so a change in that bond at the face changes the value by that alone.", "The cut leaves half of one plane on each side, and a face that ends in a whole plane can have very different values.", "The cut breaks 11.9 Fe–As (2.51 to 2.53 Å), 11.9 Mn–As (2.65 to 2.66 Å), 11.9 Mn–Fe (2.85 to 2.91 Å) and 6.0 Fe–Fe (2.61 Å) bonds per nm², for the two new faces together.", "The slab is bare and stoichiometric. A learned potential (PET-OMat) chose its cut and starting positions, from which r²SCAN relaxed it. A reconstruction may have been missed, and no other thickness was tried.", "The remaining notes are on the crystal's structure and ground state.", "r²SCAN puts the magnetic metals Cr, Fe and Co too low in energy beside many of their compounds, so one that has been made can seem unstable, most of all where that element is among its competing phases.", "A non-collinear magnetic order, of which none was calculated, may be lower.", "In square sheets of Fe in tetrahedra, r²SCAN gives moments that are too large, and often a gap. Real crystals with such sheets are mostly metals, with smaller moments or, as in FeSe and LiFeAs, no magnetic order.", "r²SCAN can give a metal moments that are too large, or that the real one lacks, and can choose the wrong order.", "r²SCAN's large moments on Mn made several metals' volumes over 5% too large in our tests."], "caution": "The crystal's structure or ground state is in some doubt; see the notes after the results.", "values": {"surface_energy_J_per_m2": 1.12, "work_function_eV": 4.21, "tensile_surface_stress_averaged_over_directions_N_per_m": 1.1, "outer_atoms_move_out_from_slab_middle_A": {"Fe": -0.49}, "moment_within_spheres_of_topmost_atoms_μB": {"Fe": 2.78, "Mn": 3.99}, "their_moment_within_spheres_in_the_crystal_μB": {"Fe": 2.78, "Mn": 3.81}}, "structure": {"origin_choice": 2, "cell": {"a": 3.693, "c": 6.435}, "sites": [["Mn", "2c", 0.25, 0.25, 0.3435], ["Fe", "2a", 0.75, 0.25, 0], ["As", "2c", 0.25, 0.25, 0.7325]], "relaxed_in": "r²SCAN", "starting_structure": "a calculated one from the Materials Project", "slab": {"atoms": 48, "thickness_A": 10.4, "surface_cell": {"a": 5.22, "b": 12.87, "gamma": 90.0}}}, "ground_state": {"method": "r²SCAN", "program": "dft", "energy_above_hull_meV_per_atom": 4, "magnetic_order": "ferrimagnetic", "kind_of_order_is_decided_in_this_method": false}, "notes_on_the_results": {"notes": ["Relaxing forms new Fe–Fe bonds of 2.76 Å in place of severed ones.", "Another cut of this face gives 1.17 J/m², as the mean of its two sides.", "The remaining notes are on the crystal's structure and ground state.", "The magnetic order is undecided, since the lowest states are too close to rank with confidence.", "In its magnetic order, a distortion shifts atoms by up to 0.02 Å, which is averaged out in the structure that is given."]}, "run_times": {"this_property": ["The learned potential PET-OMat, first guess at the structure, which DFT may not use (6 atoms): 10 s on 4 vCPUs (Intel Xeon).", "The learned potential PET-OMat, screening and relaxations of candidate slabs, 3 runs (at most 96 atoms): from 70 s (1 face) to 2.2 min (12 faces) on 16 vCPUs, summing to 4.7 min.", "r²SCAN relaxation in a fixed cell, 5 runs (spin-polarised, cell with vacuum): from 22 s (12 atoms, 100 k-points, 5 steps) to 8.2 min (48 atoms, 21 k-points, 11 steps) on 16 vCPUs, summing to 14 min.", "r²SCAN single point, 10 runs (spin-polarised): from 17 s (6 atoms, 2,475 k-points) to 5.0 min (48 atoms, 55 k-points, cell with vacuum) on 16 vCPUs, summing to 15 min.", "Together these used 9.1 vCPU-hours.", "These runs were for 5 cuts of its faces together."]}}